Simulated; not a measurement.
{"film": "amorphous In–Ga–Zn oxide (In:Ga:Zn = 4:1:1)", "defect": "one added H", "method": "Plane-wave PAW DFT in VASP 6.6.1, with the potentials In_d, Ga_d_GW, Zn, O and H, at 450 eV, in a periodic amorphous cell of about 72 metal atoms, made self-consistent at the one k-point (¼, ¼, ¼). Each run begins with a rough one in PBEsol, which in a charged cell gives a BRMIX warning, as it starts from neutral atoms. Every run is a single point at a structure that r²SCAN relaxed in our DFT code, in a cell that a learned potential had quenched. A defect's structure is a minimum from a search about one site. It needn't be the lowest there, nor its charge the stable one. The cell has one defect for about 100 O, and a uniform background cancels any charge. Its O are matched to the perfect film's by the least movement, which also names any vacant site, and a distance from the defect is from the nearest of that site and its H. r²SCAN and LAK are meta-GGAs, and HSE06 is a screened hybrid. A quadrupole coupling, as NMR sees it, is C_Q = eQV_zz/h, where V_zz is the largest principal value in size of the electric field gradient at the nucleus, with the atoms at rest and no spin. η is that tensor's asymmetry, from 0 to 1, and near 1 the sign of C_Q means little. Q is 2.85783 for ²H, −25.58 for ¹⁷O, 772 for ¹¹⁵In, 107 for ⁷¹Ga and 122 for ⁶⁷Zn, in mb (Pyykkö, Mol. Phys. 116, 1328, 2018), the last good to 8%. The cores are frozen, so their polarisation is left out. The atoms described are any H, any hydroxyl's O, the nearest metal to any H on metal and, where electrons are trapped, the nearby metal or pair of metals whose spheres gain most s electrons in r²SCAN. Beside an H, those must also match the metals that hold the electrons in our DFT code. If that leaves no O or no metal, the most changed one is added, which is that within 4 Å whose 1s level the defect moves most, up or down. In, Ga and Zn count as bonded to O within 2.65, 2.35 and 2.5 Å, and to H within 2.45, 2.2 and 2.25, and H to O within 1.3.", "film's_making": "The film is modelled by 7 cubic, periodic and stoichiometric cells of 174 atoms, with no surface and no hydrogen of their own. A learned potential cooled each from a melt, at 10 K/ps from 1,900 to 700 K, at no pressure. 1 more of this film's cells was dropped for beginning to crystallise. r²SCAN relaxed the cells to zero pressure, though a cube keeps a shear stress of about 1 GPa, and aged them: it put a vacancy (neutral, and +2) or a proton at each O, or a hydride beside each metal atom, relaxed, undid that and relaxed again, and kept any form that was over 0.04 eV lower with no O–O or metal–metal bond. A wider search can still find lower ones. A sputtered or ALD film isn't made so, and its structure may differ.", "known_errors": "Against PySCF's r²SCAN with all electrons in 11 small molecules, the gradients at In, Ga and Zn were on average 10 to 12% too small with the usual potentials, and 2 to 4% with semicore ones, which free the next s and p shells. With either they were about 4% too small at O, and 3% too large at H. In four cells of amorphous InGaZnO₄, semicore potentials raised In's by 10%, Ga's by 9% and Zn's by 4%. No value here is corrected for that. In five defects' cells with the usual potentials, a cutoff of 600 eV or four k-points moved an element's in r²SCAN by under 1% on average. No larger cell was tried, and no second code has repeated a film.", "lab_check": "Against seven measured couplings of Zn, Ga and O in crystalline oxides and hydroxides, r²SCAN's median miss was 20%, which misses our bar of 15%, LAK's 20% and HSE06's 18%. r²SCAN's were 20 to 26% too small at three Ga, 43% at the one Zn, and up to 17% too large at three O. With semicore potentials, which we tried afterwards, its median miss was 18%. We found none at In or H, or in a film.", "series": "Quadrupole couplings: added H atoms in amorphous In–Ga–Zn oxide (In:Ga:Zn = 4:1:1)", "cell": {"name": "cell 5, site 151", "atoms_with_no_defect": "In48 Ga12 Zn12 O102", "side_Å": 13.17, "film's_density_g/cm³": 6.37}, "charge": "−1", "hydrogen_is": "a hydroxyl", "atoms_within_4_Å_of_the_defect_or_described_below,_by_their_numbers_in_this_cell,_xyz_in_Å": "H 174: 0.00 0.00 0.00; O 87: 0.54 -0.37 0.74; O 154: -0.93 0.62 -1.52; In 41: -1.73 -1.36 -1.03; Ga 58: -0.70 2.26 -0.67; In 38: 2.41 0.69 0.02; O 93: -2.34 -0.55 0.87; In 47: -0.80 -0.51 2.40; Zn 71: 1.33 -2.32 0.05; O 151: 1.13 2.38 -0.50; O 145: -0.07 -2.58 -1.28; O 158: -1.45 2.30 1.05; O 126: 2.80 -1.35 -0.52; Zn 63: -0.51 0.62 -3.50; O 144: 2.75 2.02 1.53; O 73: 3.18 0.88 -1.95; In 13: -3.38 1.38 1.29; O 131: 0.54 -1.06 -3.69; O 112: 0.97 -3.60 1.42; O 103: -1.21 -2.52 2.85; In 45: -3.72 0.16 4.13", "about_this_form": ["In r²SCAN this form's highest filled level lies over the conduction edge or within 0.3 eV of it, so in a larger cell the band may take its electrons.", "Its H is bonded as at charge +1, and metals nearby trap the two further electrons. Except in Ga-rich films with no In, such forms nearly always lie over their site's form at +1 in HSE06, even with the Fermi level at the conduction edge.", "The film doesn't go back once this defect is undone, so its changes include a lasting rearrangement."], "nuclei": [{"nucleus": "²H of atom 174", "is": "a hydroxyl's H", "neighbours_(and_how_many_O_each_metal_has)": "nearest O at 0.984 and 1.89 Å; its O has In at 2.14 Å (5 O), Zn at 2.21 Å (4 O), In at 2.27 Å (6 O)", "C_Q_MHz": {"r²SCAN": 0.233, "LAK": 0.232, "HSE06": 0.234}, "η": {"r²SCAN": 0.06, "LAK": 0.06, "HSE06": 0.06}}, {"nucleus": "¹⁷O of atom 87", "is": "a hydroxyl's O", "neighbours_(and_how_many_O_each_metal_has)": "In at 2.14 Å (5 O), Zn at 2.21 Å (4 O), In at 2.27 Å (6 O); H at 0.984 Å", "from_the_defect_Å": 0.98, "in_the_perfect_film": "Zn at 2.08 Å (4 O), In at 2.13 Å (5 O), In at 2.15 Å (5 O), In at 2.34 Å (5 O)", "moved_from_there_Å": 0.39, "in_the_perfect_film_in_r²SCAN": {"C_Q_MHz": -2.79, "η": 0.84}, "C_Q_MHz": {"r²SCAN": -5.31, "LAK": -5.65, "HSE06": -5.29}, "η": {"r²SCAN": 0.66, "LAK": 0.56, "HSE06": 0.71}}, {"nucleus": "¹¹⁵In of atom 45", "is": "a metal with a share of the trapped electrons", "neighbours": "O at 2.12, 2.19, 2.24 and 2.30 Å; nearest metal Zn at 2.99 Å", "from_the_defect_Å": 5.56, "in_the_perfect_film": "O at 2.05, 2.10, 2.12, 2.28, 2.36 and 2.57 Å; nearest metal Zn at 3.11 Å", "moved_from_there_Å": 0.45, "s_electrons_gained_in_r²SCAN": 0.14, "in_the_perfect_film_in_r²SCAN": {"C_Q_MHz": -220, "η": 1.0}, "C_Q_MHz": {"r²SCAN": 278, "LAK": 285, "HSE06": 298}, "η": {"r²SCAN": 0.35, "LAK": 0.41, "HSE06": 0.38}}, {"nucleus": "¹¹⁵In of atom 13", "is": "a metal with a share of the trapped electrons", "neighbours": "O at 2.16, 2.16, 2.21, 2.23 and 2.26 Å; nearest metal Ga at 2.93 Å", "from_the_defect_Å": 3.87, "in_the_perfect_film": "O at 2.08, 2.16, 2.18, 2.19, 2.21 and 2.23 Å; nearest metal Ga at 3.00 Å", "moved_from_there_Å": 0.17, "s_electrons_gained_in_r²SCAN": 0.06, "in_the_perfect_film_in_r²SCAN": {"C_Q_MHz": 180, "η": 0.48}, "C_Q_MHz": {"r²SCAN": 114, "LAK": 104, "HSE06": 112}, "η": {"r²SCAN": 0.27, "LAK": 0.28, "HSE06": 0.25}}], "other_atoms_within_4_Å": {"columns": "the atom (and its neighbours), its distance from the defect in Å, C_Q in MHz in the perfect film in r²SCAN, the same here in r²SCAN, LAK and HSE06, and η here in r²SCAN", "rows": ["O 154 (InGaZn, was In2GaZn) 1.89 -3.20 4.48 4.19 4.67 0.78", "In 41 (5 O) 2.43 192 -176 -174 -184 0.28", "Ga 58 (4 O) 2.46 6.5 -4.5 -4.5 -4.6 0.97", "In 38 (6 O, was 5 O) 2.51 -172 -260 -258 -274 0.40", "O 93 (In4) 2.55 2.22 2.95 2.71 3.07 0.65", "In 47 (5 O) 2.58 166 -185 -184 -200 0.14", "Zn 71 (4 O) 2.67 23.2 37.2 37.9 37.8 0.68", "O 151 (In2Ga) 2.68 3.71 4.18 3.87 4.40 0.26", "O 145 (InGaZn) 2.88 4.69 5.32 5.00 5.50 0.47", "O 158 (InGa2) 2.92 4.50 4.68 4.31 4.86 0.43", "O 126 (In2GaZn) 3.16 -0.84 1.63 1.52 1.73 0.10", "Zn 63 (4 O) 3.59 8.7 8.2 8.4 8.3 0.36", "O 144 (In2Ga) 3.74 -3.69 -3.42 -3.09 -3.64 0.90", "O 73 (In4) 3.83 -1.62 1.72 1.53 1.85 0.92", "O 131 (InGaZn) 3.87 4.03 3.62 3.34 3.79 0.91", "O 112 (In3Zn) 3.99 1.36 1.49 1.36 1.55 0.57", "O 103 (In3) 3.99 3.48 3.43 3.17 3.66 0.51"]}, "run_times": ["r²SCAN ground state, with core levels and field gradients, in VASP, 2 runs (174 to 175 atoms): 477 to 583 s each on 16 vCPUs (AMD EPYC).", "LAK ground state, with core levels and field gradients, in VASP (175 atoms): 521 s on 16 vCPUs (AMD EPYC).", "HSE06 ground state, with core levels and field gradients, in VASP (175 atoms): 3,418 s on 16 vCPUs (AMD EPYC)."]}